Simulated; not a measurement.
{"formula": "Ba2MoO5", "space_group": "P1", "property": "electronic permittivity and Born charges", "method": {"name": "HSE06 perturbation theory, with the ions held, on the structure from r²SCAN", "program": "dft", "known_error": "In our tests of HSE06 on 19 crystals without moments, the electronic permittivity was typically 2% from the measured one, and at worst 35% too low."}, "notes": ["The indices and the reflectance, at normal incidence, hold well below the gap and above the vibrations, and the polarisability is by Clausius and Mossotti's relation. A single permittivity is a mean over directions, and the single index and the reflectance follow from the mean electronic permittivity. The principal indices are listed lowest first, and the birefringence is their spread.", "Tensors have x along a and y in the plane of a and b, and a Born tensor is that of the atom at its site's listed position, with a row for each direction of the field. An element's sites are numbered in the structure's order.", "The structure's stability wasn't tested in HSE06.", "The remaining notes are on the crystal's structure and ground state.", "The gap in r²SCAN is typically 20 to 30% too narrow, by our tests."], "caution": "The crystal's structure or ground state is in some doubt; see the notes after the results.", "structure": {"cell": {"a": 4.436, "b": 11.704, "c": 11.982, "alpha": 90, "beta": 90.26, "gamma": 90.21}, "sites": [["Ba", "1a", 0, 0, 0], ["Ba", "1a", 0.0018, 0.0304, 0.3561], ["Ba", "1a", 0.0064, 0.53, 0.2794], ["Ba", "1a", 0.0198, 0.5007, 0.6353], ["Ba", "1a", 0.5083, 0.2306, 0.1346], ["Ba", "1a", 0.5209, 0.7013, 0.8562], ["Ba", "1a", 0.5223, 0.2012, 0.779], ["Ba", "1a", 0.5331, 0.7308, 0.5002], ["Mo", "1a", 0.1089, 0.929, 0.695], ["Mo", "1a", 0.4198, 0.8022, 0.1953], ["Mo", "1a", 0.4245, 0.3026, 0.4403], ["Mo", "1a", 0.9354, 0.4287, 0.9403], ["O", "1a", 0.0115, 0.8873, 0.5569], ["O", "1a", 0.0146, 0.8332, 0.8061], ["O", "1a", 0.0149, 0.1179, 0.1749], ["O", "1a", 0.021, 0.5733, 0.9057], ["O", "1a", 0.0226, 0.0733, 0.7291], ["O", "1a", 0.0281, 0.618, 0.4603], ["O", "1a", 0.0247, 0.8067, 0.1957], ["O", "1a", 0.0287, 0.3331, 0.8292], ["O", "1a", 0.0295, 0.3083, 0.4399], ["O", "1a", 0.0326, 0.3876, 0.0785], ["O", "1a", 0.504, 0.9239, 0.696], ["O", "1a", 0.5073, 0.1579, 0.4064], ["O", "1a", 0.5111, 0.1128, 0.9597], ["O", "1a", 0.508, 0.658, 0.2298], ["O", "1a", 0.5139, 0.8979, 0.3067], ["O", "1a", 0.5174, 0.3976, 0.3284], ["O", "1a", 0.5162, 0.8441, 0.0575], ["O", "1a", 0.5225, 0.6134, 0.6753], ["O", "1a", 0.5251, 0.3447, 0.578], ["O", "1a", 0.5402, 0.4228, 0.9394]], "relaxed_in": "r²SCAN", "starting_structure": "a calculated one from the Alexandria database"}, "values": {"electronic_permittivity": 3.17, "refractive_index": 1.78, "principal_refractive_indices": [1.755, 1.78, 1.805], "birefringence": 0.05, "reflectance_below_the_gap": 0.079, "electronic_polarisability_Å3_per_formula_unit": 15.6, "electronic_permittivity_tensor": [[3.17, -0.01, 0], [-0.01, 3.08, 0], [0, 0, 3.26]], "born_charges_e": [{"site": "Ba1", "mean": 2.53, "tensor": [[2.83, -0.06, 0.11], [-0.04, 2.26, 0.25], [0.02, 0.04, 2.5]]}, {"site": "Ba2", "mean": 2.79, "tensor": [[2.45, 0.01, -0.09], [0.04, 2.86, -0.1], [-0.01, -0.39, 3.05]]}, {"site": "Ba3", "mean": 2.78, "tensor": [[2.44, 0.06, 0.11], [0.04, 2.86, 0.1], [0, 0.39, 3.04]]}, {"site": "Ba4", "mean": 2.52, "tensor": [[2.81, -0.02, -0.1], [-0.01, 2.26, -0.26], [0, -0.04, 2.5]]}, {"site": "Ba5", "mean": 2.52, "tensor": [[2.82, 0.01, -0.11], [0.01, 2.26, 0.26], [0, 0.04, 2.49]]}, {"site": "Ba6", "mean": 2.78, "tensor": [[2.44, -0.15, 0.06], [-0.01, 2.86, 0.11], [-0.02, 0.4, 3.05]]}, {"site": "Ba7", "mean": 2.78, "tensor": [[2.43, 0.11, 0.12], [0.03, 2.86, -0.1], [-0.03, -0.39, 3.05]]}, {"site": "Ba8", "mean": 2.53, "tensor": [[2.83, -0.02, -0.09], [0.01, 2.26, -0.26], [0.01, -0.04, 2.5]]}, {"site": "Mo1", "mean": 4.25, "tensor": [[4.65, -0.08, 0], [-0.13, 3.93, 0.16], [0.01, 0.53, 4.16]]}, {"site": "Mo2", "mean": 4.25, "tensor": [[4.65, -0.1, -0.01], [-0.14, 3.93, -0.16], [-0.02, -0.53, 4.17]]}, {"site": "Mo3", "mean": 4.25, "tensor": [[4.64, -0.13, 0.01], [-0.13, 3.94, 0.15], [0.02, 0.53, 4.16]]}, {"site": "Mo4", "mean": 4.25, "tensor": [[4.66, 0.12, 0.01], [0.13, 3.92, -0.16], [0.02, -0.53, 4.17]]}, {"site": "O1", "mean": -1.84, "tensor": [[-1.29, -0.17, -0.51], [-0.17, -1.13, -0.51], [-0.5, -0.49, -3.09]]}, {"site": "O2", "mean": -1.84, "tensor": [[-1.5, -0.34, 0.42], [-0.3, -2.0, 1.01], [0.33, 0.82, -2.04]]}, {"site": "O3", "mean": -2.41, "tensor": [[-2.36, -0.02, 0], [-0.05, -2.0, 0.04], [0.02, 0.36, -2.88]]}, {"site": "O4", "mean": -1.84, "tensor": [[-1.43, -0.48, 0.12], [-0.41, -3.05, 0.69], [0.16, 0.9, -1.04]]}, {"site": "O5", "mean": -1.84, "tensor": [[-1.44, 0.45, 0.13], [0.41, -3.04, -0.68], [0.17, -0.89, -1.03]]}, {"site": "O6", "mean": -2.42, "tensor": [[-2.36, 0, 0], [0.02, -2.01, -0.04], [0, -0.36, -2.88]]}, {"site": "O7", "mean": -1.62, "tensor": [[-3.32, 0.12, 0.03], [0.12, -0.86, 0.06], [0.02, 0.11, -0.67]]}, {"site": "O8", "mean": -1.84, "tensor": [[-1.49, 0.33, 0.4], [0.3, -2.0, -1.01], [0.32, -0.82, -2.03]]}, {"site": "O9", "mean": -1.62, "tensor": [[-3.31, 0.14, -0.03], [0.14, -0.87, -0.06], [-0.02, -0.11, -0.67]]}, {"site": "O10", "mean": -1.84, "tensor": [[-1.29, 0.18, -0.52], [0.18, -1.13, 0.51], [-0.48, 0.49, -3.09]]}, {"site": "O11", "mean": -1.62, "tensor": [[-3.32, 0.13, -0.04], [0.13, -0.86, -0.06], [-0.03, -0.11, -0.67]]}, {"site": "O12", "mean": -1.84, "tensor": [[-1.44, 0.47, 0.14], [0.42, -3.06, -0.68], [0.17, -0.89, -1.03]]}, {"site": "O13", "mean": -2.42, "tensor": [[-2.36, -0.03, -0.03], [0.02, -2.01, 0.04], [0, 0.36, -2.88]]}, {"site": "O14", "mean": -1.84, "tensor": [[-1.45, 0.46, -0.11], [0.44, -3.04, 0.69], [-0.18, 0.9, -1.04]]}, {"site": "O15", "mean": -1.84, "tensor": [[-1.49, -0.32, -0.41], [-0.32, -2.01, -1.01], [-0.34, -0.82, -2.04]]}, {"site": "O16", "mean": -1.84, "tensor": [[-1.49, -0.31, 0.4], [-0.32, -1.99, 1.0], [0.33, 0.82, -2.05]]}, {"site": "O17", "mean": -1.84, "tensor": [[-1.3, -0.16, 0.52], [-0.16, -1.13, 0.52], [0.5, 0.5, -3.09]]}, {"site": "O18", "mean": -2.42, "tensor": [[-2.36, 0.08, 0.01], [0.04, -2.0, -0.04], [0.02, -0.36, -2.88]]}, {"site": "O19", "mean": -1.84, "tensor": [[-1.3, -0.14, -0.51], [-0.15, -1.13, -0.51], [-0.48, -0.5, -3.08]]}, {"site": "O20", "mean": -1.62, "tensor": [[-3.33, -0.14, -0.03], [-0.14, -0.87, 0.06], [-0.03, 0.11, -0.67]]}]}, "ground_state": {"method": "r²SCAN", "program": "dft", "energy_above_hull_meV_per_atom": 77, "magnetic_order": "none"}, "notes_on_the_results": {"notes": ["The remaining notes are on the crystal's structure and ground state.", "The crystal lies 77 meV per atom above another structure of this formula, one built by analogy with a form of Ba₂IrO₅, in space group Pna2_1."]}, "run_times": {"this_property": ["HSE06 single point (32 atoms, 8 k-points): 17 s on 16 vCPUs (AMD EPYC).", "HSE06 DFPT permittivity and Born charges with their ground state (32 atoms, 8 k-points, further k-points of its own for the field's response): 3.0 min on 32 vCPUs (Intel Xeon).", "Together these used 1.7 vCPU-hours."]}}